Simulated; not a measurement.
{"material": "amorphous Hf₂Si₂O₅N₂", "defect": "Ga in place of Si", "method": "These results are calculated by density functional theory, in the hybrid HSE06 unless a key names another functional. The film is modelled by 6 periodic cells, with no surface, which were chosen from 12 for a low energy, a wide gap and few dangling bonds. First the learned potential PET-MAD-S 1.6 quenched them from the melt at about 70 K/ps, with springs to keep hot anions from pairing. r²SCAN then aged each by keeping whichever of over 100 local disturbances lowered it, and r²SCAN+rVV10 relaxed it to zero stress. Plain r²SCAN then relaxed its atoms once more. Each site is a random Si atom of a cell. The film only relaxes about the defect, and isn't melted or annealed with it, so an impurity that was there during growth may be bonded otherwise. Our plane-wave PAW DFT code relaxed each charge at fixed volume and spin, first in r²SCAN (500 eV) from distorted starts and from the neighbouring charges' structures, and then in HSE06 (450 eV) from the best of those, at Γ. Spin–orbit coupling and zero-point motion are left out. Charged cells have Kumagai and Oba's correction, and vertical levels that of Gake et al., both in our own code, with the film's dielectric constants from perturbation theory in r²SCAN, at Γ in one to three of its cells.", "known_error": "In our tests, mostly on vacancies, H and main-group guests in oxides and nitrides, a site's thermodynamic level in HSE06 moved by 0.05 eV in VASP at the same structures (root mean square), by 0.2 in a cell four times as large, and by 0.2 with 60% more starts, which moved a mean of six sites by 0.1. Most hardly moved, and a few by 1 eV or more. Those starts moved HSE06's vertical levels by 0.4 eV, and formation energies in both HSE06 and r²SCAN by 0.2, apart from two sites in Si₃N₄. Where we compared them, HSE06's gaps of such cells lay from about 1.5 eV under measured ones (SiO₂ and AlN) to about 1 over (Nb₂O₅), so whether a level near an edge is in a real film's gap isn't settled.", "check_against_measurements": "We found no measured level of an identified defect in an amorphous nitride. In HSE06, eleven vertical levels in amorphous oxides were 0.9 eV from measured absorption, photoemission and detrapping energies (root mean square), which misses our bar of 0.6, though an absorption also has the attraction that these leave out. The error in a change was 1.2 eV, against 2.1 for predicting none. HSE06's thermodynamic levels in two silicate glasses failed against redox potentials in melts: under 80% of pairs were in order, and changes were worse than predicting none. A melt compensates each charge and these cells don't, and the errors follow the defect's charge, by about 1 eV for each unit.", "definitions": "A level is the Fermi level at which two relaxed charges are equal in energy, whatever barrier lies between them. A vertical level keeps the atoms of its first charge, and has no attraction between electron and hole. Each method's edges are its own highest filled and lowest empty levels of the same cell with nothing added. They can be tail states, and they and the film's own traps can lie on the miscoordinated atoms that a fast quench leaves. U is the level at which a charge gains an electron less that at which it loses one. It is given only at sites where every carrier is on or beside the defect, and the spin on the Ga changes in both steps with no bond between anions made or broken, so its mean needn't be the difference of the mean levels. A carrier counts as spread if under about half of it lies in a sphere of 15 atoms' volume. So small a cell can't hold a shallow, hydrogen-like state. A state with no unpaired electron is spin-restricted. Each method has its own state of each charge, which is the lowest that it found, except that one with a spread carrier has to be 0.7 eV lower to count, and one with a carrier trapped elsewhere 0.5 eV. Charges that weren't tried can be lower, as the film itself can trap further carriers. A bond is any contact within 0.45 Å of the covalent radii's sum that no third atom bridges at over 80°. Formation energies have the Fermi level at the method's own valence edge, and exchange atoms with α-Ga and Si. They leave out what the glass itself gained, where undoing the defect shows a gain. If the Ga held all the change, its formal valence would be the charge plus 4. An atom's spin or share is that in its Voronoi cell.", "charges_tried": ["0", "−1", "−2", "−3"], "site": "2 of 6", "place_angstrom": [8.6, 9.83, 9.92], "bonds_of_the_Si_that_was_there_in_r2scan": "O at 1.62, N at 1.66, O at 1.67, N at 1.68 Å", "the_host_cells_atoms_by_number_of_bonds_in_r2scan": {"Hf": {"5": 5, "6": 8, "7": 7}, "N": {"3": 13, "4": 7}, "O": {"2": 19, "3": 27, "4": 4}, "Si": {"4": 20}}, "structure_before_relaxing_made_from_the_r2scan_host": {"lattice_angstrom": [[11.455, 0.449, -0.121], [0.453, 11.034, -0.232], [-0.119, -0.224, 11.105]], "positions_angstrom": {"Hf1": [3.42, 9.98, 8.93], "Hf2": [8.61, 2.33, 2.65], "Hf3": [7.91, 3.06, 6.14], "Hf4": [0.25, 1.92, 4.17], "Hf5": [-0.2, 7.0, 1.95], "Hf6": [10.84, 3.93, 0.81], "Hf7": [9.55, 0.52, 7.88], "Hf8": [0.76, 9.98, 2.59], "Hf9": [3.11, 8.39, 0.63], "Hf10": [9.37, 10.28, 3.95], "Hf11": [5.69, 11.09, 10.83], "Hf12": [2.98, 0.39, 5.94], "Hf13": [1.41, 6.32, 4.52], "Hf14": [5.5, 1.24, 3.21], "Hf15": [6.29, 0.53, 7.94], "Hf16": [3.27, 5.1, 10.76], "Hf17": [2.29, 0.94, 0.86], "Hf18": [9.76, 4.88, 4.41], "Hf19": [0.36, 7.86, 10.0], "Hf20": [6.05, 4.34, 3.21], "N21": [8.46, 10.96, 8.68], "N22": [3.08, 7.4, 5.21], "N23": [2.16, 9.98, 4.39], "N24": [2.19, 0.65, 9.81], "N25": [6.29, 5.25, 1.44], "N26": [8.78, 5.88, 8.66], "N27": [7.44, 10.06, -0.13], "N28": [10.71, 1.06, 9.57], "N29": [4.09, 0.1, 4.29], "N30": [2.78, 10.25, 1.85], "N31": [2.93, 9.82, 6.92], "N32": [2.13, 4.4, 4.07], "N33": [8.01, 3.86, 4.06], "N34": [10.63, 3.36, 5.56], "N35": [4.58, 7.02, 0.16], "N36": [9.26, 3.08, 7.87], "N37": [-0.98, 0.41, 3.71], "N38": [7.49, 3.8, 10.07], "N39": [7.73, 6.61, -0.03], "N40": [6.3, 3.1, 7.65], "O41": [0.54, 2.04, 8.01], "O42": [11.2, 4.92, 7.79], "O43": [0.82, 2.33, 11.0], "O44": [6.53, 8.11, 1.75], "O45": [3.91, 3.89, 6.26], "O46": [6.66, 2.59, 2.12], "O47": [4.42, 1.39, 6.95], "O48": [11.1, 9.52, 8.19], "O49": [9.49, 1.88, 0.83], "O50": [5.96, 2.63, 5.14], "O51": [1.79, 2.24, 2.57], "O52": [4.78, 4.09, 9.86], "O53": [4.21, 9.72, 10.9], "O54": [8.69, 5.34, 6.08], "O55": [2.98, 4.32, 1.33], "O56": [10.85, 6.48, 3.82], "O57": [11.58, 5.56, 1.39], "O58": [7.63, 0.85, 3.7], "O59": [8.05, 1.13, 6.52], "O60": [10.55, 3.53, 2.95], "O61": [0.82, 8.05, 5.99], "O62": [8.17, 8.98, 4.8], "O63": [8.71, 8.35, 9.28], "O64": [10.08, 4.25, 10.18], "O65": [1.64, 4.99, 6.46], "O66": [6.53, 10.06, 6.5], "O67": [4.14, 8.42, 3.0], "O68": [2.09, 8.86, 9.95], "O69": [10.26, 7.17, 10.86], "O70": [8.84, 4.33, 1.4], "O71": [5.84, 1.65, 9.82], "O72": [10.96, 9.1, 3.27], "O73": [1.96, 2.2, 5.59], "O74": [1.64, 7.04, 2.75], "O75": [5.02, 5.92, 3.86], "O76": [0.81, 6.73, 8.41], "O77": [0.7, 11.24, 0.86], "O78": [10.0, 7.54, 6.67], "O79": [10.16, 10.33, -0.39], "O80": [4.31, 3.11, 3.25], "O81": [2.22, 4.58, 9.08], "O82": [7.4, 7.52, 6.89], "O83": [6.23, 10.66, 1.88], "O84": [4.2, 1.37, 1.28], "O85": [5.68, 8.14, 5.05], "O86": [5.38, 10.52, 8.83], "O87": [10.32, 10.22, 5.98], "O88": [8.74, 9.53, 2.18], "O89": [1.95, 6.81, -0.15], "O90": [0.68, 8.61, 1.0], "Si91": [4.51, 7.39, 4.28], "Si92": [2.3, 8.82, 5.71], "Si93": [6.16, 6.86, 0.78], "Si94": [6.97, 8.68, 5.82], "Si95": [10.39, 0.79, 0.0], "Si96": [8.82, 6.91, 10.03], "Si97": [7.32, 9.5, 1.47], "Si98": [8.88, 4.2, 9.13], "Si99": [0.72, 1.46, 9.56], "Si100": [10.81, 3.46, 7.26], "Si101": [5.08, 2.83, 6.51], "Si102": [8.71, 6.62, 7.13], "Si103": [3.57, 9.97, 3.29], "Si104": [2.44, 3.81, 5.62], "Si105": [7.65, 4.93, 0.45], "Si106": [1.17, 5.21, 8.08], "Si107": [10.91, 8.87, 6.72], "Si108": [6.04, 3.24, 9.4], "Si109": [2.82, 3.57, 2.73], "Ga110": [8.6, 9.83, 9.92]}}, "gap_in_hse06_ev": 4.17, "gap_in_r2scan_ev": 3.25, "levels": [{"charges": "0/−1", "above_valence_edge_in_hse06_ev": 0.56, "below_conduction_edge_in_hse06_ev": 3.61, "above_valence_edge_in_r2scan_ev": 0.01, "notes_on_hse06": ["Here the spin changes on the atoms beside the Ga, and hardly on the Ga itself."]}, {"charges": "−1/−2", "above_valence_edge_in_hse06_ev": 3.44, "below_conduction_edge_in_hse06_ev": 0.73, "above_valence_edge_in_r2scan_ev": 2.79, "notes_on_hse06": ["Here a carrier lies mainly on the film's atoms beyond the defect's first neighbours at charge −2, in a trap that the film has anyway or that the defect made."]}, {"charges": "−2/−3", "above_valence_edge_in_hse06_ev": 3.81, "below_conduction_edge_in_hse06_ev": 0.37, "above_valence_edge_in_r2scan_ev": 3.22, "notes_on_hse06": ["Here a carrier lies mainly on the film's atoms beyond the defect's first neighbours at charge −2 and −3, in a trap that the film has anyway or that the defect made."]}], "vertical_levels": [{"from_charge": "0", "to_charge": "−1", "above_valence_edge_in_hse06_ev": 1.92, "below_conduction_edge_in_hse06_ev": 2.26}], "states_in_hse06": [{"charge": "0", "unpaired_electrons": 1, "carriers": "on or beside the defect", "lowest_of_the_charges_tried_at_fermi_levels": "below 0.56 eV", "formation_energy_in_r2scan_ev": 4.81, "bonds_of_the_added_Ga": "O at 1.78, O at 1.84, N at 1.84, N at 1.88 Å", "atoms_with_most_spin": [{"atom": "N27", "spin": 0.82, "from_the_added_atom_angstrom": 1.9, "bonds": "Si at 1.75, Ga at 1.88, Hf at 2.14 Å"}], "other_minima": [{"uncorrected_energy_over_this_in_hse06_ev": -0.27, "unpaired_electrons": 1, "carriers": "some trapped elsewhere in the film"}, {"uncorrected_energy_over_this_in_hse06_ev": -0.18, "unpaired_electrons": 1, "carriers": "some trapped elsewhere in the film"}], "unpaired_electrons_tried_in_either_method": [1], "starts": {"HSE06": 4, "r²SCAN": 9}, "largest_force_ev_per_angstrom": 0.015, "relaxed_positions_of_atoms_that_moved_over_0.15_angstrom": {"Hf10": [9.4, 10.41, 4.05], "Hf15": [6.13, 0.48, 8.03], "N21": [8.45, 11.18, 8.49], "N40": [6.32, 2.91, 7.66], "O59": [8.52, 1.21, 6.07], "O63": [8.47, 8.23, 9.1], "O79": [10.36, 10.31, -0.38], "Ga110": [8.69, 9.88, 9.76]}}, {"charge": "−1", "unpaired_electrons": 0, "lowest_of_the_charges_tried_at_fermi_levels": "above 0.56 eV and below 3.44 eV", "formation_energy_in_r2scan_ev": 4.82, "correction_included_in_hse06_ev": 0.08, "bonds_of_the_added_Ga": "N at 1.80, O at 1.82, N at 1.84, O at 1.88 Å", "unpaired_electrons_tried_in_either_method": [0], "starts": {"HSE06": 1, "r²SCAN": 9}, "largest_force_ev_per_angstrom": 0.02, "relaxed_positions_of_atoms_that_moved_over_0.15_angstrom": {"Hf15": [6.13, 0.48, 8.0], "Hf19": [0.14, 7.95, 10.01], "N21": [8.43, 11.06, 8.45], "N27": [7.3, 9.88, -0.16], "N40": [6.3, 2.92, 7.68], "O53": [4.06, 9.77, 10.91], "O59": [8.46, 1.21, 6.13], "O63": [9.15, 8.22, 9.2], "O69": [10.27, 7.07, 10.99], "O79": [10.33, 10.32, -0.38], "O82": [7.48, 7.64, 6.97], "O85": [5.75, 8.03, 5.13]}}, {"charge": "−2", "unpaired_electrons": 1, "carriers": "some trapped elsewhere in the film", "lowest_of_the_charges_tried_at_fermi_levels": "above 3.44 eV and below 3.81 eV", "formation_energy_in_r2scan_ev": 7.61, "correction_included_in_hse06_ev": 0.36, "bonds_of_the_added_Ga": "N at 1.80, O at 1.83, N at 1.84, O at 1.89 Å", "atoms_with_most_spin": [{"atom": "Hf4", "spin": 0.3, "from_the_added_atom_angstrom": 7.1, "bonds": "O at 2.02, N at 2.06, N at 2.10, O at 2.24, O at 2.25 Å"}, {"atom": "Hf12", "spin": 0.29, "from_the_added_atom_angstrom": 7.1, "bonds": "N at 2.02, O at 2.11, N at 2.11, O at 2.12, N at 2.27 Å"}], "other_minima": [{"uncorrected_energy_over_this_in_hse06_ev": 1.22, "unpaired_electrons": 1}], "unpaired_electrons_tried_in_either_method": [1], "starts": {"HSE06": 2, "r²SCAN": 13}, "largest_force_ev_per_angstrom": 0.027, "relaxed_positions_of_atoms_that_moved_over_0.15_angstrom": {"Hf12": [2.73, 0.41, 5.78], "Hf15": [6.08, 0.47, 7.97], "Hf19": [0.13, 7.97, 10.03], "N21": [8.4, 11.08, 8.43], "N23": [2.21, 9.77, 4.35], "N27": [7.31, 9.88, -0.17], "N40": [6.27, 2.87, 7.67], "O47": [4.3, 1.34, 6.86], "O59": [8.49, 1.22, 6.12], "O63": [9.13, 8.22, 9.19], "O69": [10.25, 7.09, 10.99], "O73": [1.95, 2.36, 5.67], "O79": [10.32, 10.32, -0.39], "O82": [7.48, 7.62, 6.97], "O85": [5.75, 8.03, 5.13]}}, {"charge": "−3", "unpaired_electrons": 0, "carriers": "some trapped elsewhere in the film", "lowest_of_the_charges_tried_at_fermi_levels": "above 3.81 eV", "formation_energy_in_r2scan_ev": 10.83, "correction_included_in_hse06_ev": 0.85, "bonds_of_the_added_Ga": "N at 1.80, O at 1.83, N at 1.84, O at 1.89 Å", "trapped_pairs": [{"what": "a pair of electrons", "mainly_on": [{"atom": "Hf4", "share": 0.27, "from_the_added_atom_angstrom": 7.1, "bonds": "O at 2.06, N at 2.13, N at 2.13, O at 2.21, O at 2.26 Å"}, {"atom": "Hf12", "share": 0.22, "from_the_added_atom_angstrom": 7.2, "bonds": "N at 2.03, O at 2.12, N at 2.15, O at 2.21, N at 2.22 Å"}, {"atom": "Hf8", "share": 0.12, "from_the_added_atom_angstrom": 5.4, "bonds": "O at 2.01, N at 2.15, N at 2.18, N at 2.21, O at 2.23, O at 2.36 Å"}]}], "other_minima": [{"uncorrected_energy_over_this_in_hse06_ev": 0.18, "unpaired_electrons": 2}], "unpaired_electrons_tried_in_either_method": [0, 2], "starts": {"HSE06": 2, "r²SCAN": 20}, "largest_force_ev_per_angstrom": 0.048, "relaxed_positions_of_atoms_that_moved_over_0.15_angstrom": {"Hf1": [3.26, 10.01, 8.91], "Hf8": [0.83, 10.14, 2.82], "Hf12": [2.64, 0.37, 5.69], "Hf15": [6.06, 0.47, 7.95], "Hf19": [0.12, 7.97, 10.04], "N21": [8.4, 11.09, 8.42], "N22": [3.19, 7.25, 5.32], "N23": [2.29, 9.65, 4.36], "N27": [7.32, 9.89, -0.18], "N37": [-1.13, 0.51, 3.69], "N40": [6.25, 2.86, 7.66], "O47": [4.27, 1.32, 6.83], "O59": [8.48, 1.22, 6.12], "O63": [9.11, 8.23, 9.18], "O67": [4.27, 8.33, 3.06], "O69": [10.23, 7.11, 11.0], "O73": [1.95, 2.37, 5.64], "O79": [10.33, 10.32, -0.39], "O82": [7.48, 7.62, 6.97], "O85": [5.75, 8.01, 5.15], "Si92": [2.41, 8.69, 5.77]}}]}